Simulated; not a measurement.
{"step": "Cu(dmap)* → Cu(CH3N(CH3)CH2C(CH3)O)* + H*", "abbreviations": {"dmap": "1-dimethylamino-2-propoxide, C5H12NO"}, "face": "θ-CuAl₂(101)", "about": "Part of a network of reactions for the thermal atomic layer deposition of CuAl2 on itself. The slab was cut from the crystal at rev-vdW-DF2's lattice (a = 6.044, c = 4.870 Å), and is 6.3 Å thick, with its lowest 42% of atoms held and Al and Cu outermost. In rev-vdW-DF2 its surface energy is 20% above that of the lowest face that was tried, (001), at chemical potentials midway between those of the film's equilibria with its two neighbouring solids. In rev-vdW-DF2's tests of this slab with Cl, CO and an adatom, a finer k-mesh than the energies' moved an energy of adsorption by up to 0.03 eV (2.5%), a wider cell (where the site was the same) by 0.01 eV (1.1%), and more held layers by 0.11 eV (10.4%), where the percentages are of those energies' mean size. By rev-vdW-DF2's static energies this ending would take up more Al even at the film's Al-poor limit, so a lone fragment here binds to a face that would probably be partly covered. The film is taken to be this form of the crystal, though it may grow in another, or be amorphous.", "method": "Plane-wave PAW DFT in our DFT code. rev-vdW-DF2 made the structures and vibrations, from starts that learned potentials proposed, and r²SCAN+rVV10, optB88-vdW and RPBE are single points on those structures. optB88-vdW is close kin to rev-vdW-DF2, so their agreement shows little, and RPBE has no dispersion, so it binds large fragments too weakly. A star marks what is adsorbed. Each fragment is alone in its cell on a clean face, where a film that grows is crowded and rough. Energies are electronic, with no zero-point energy unless they say so. The slab is Al48Cu24, with its lowest 30 atoms held, in a cell of 1.41 nm² by 25 Å, with a dipole correction. Its k-mesh is 2×2 shifted for structures and 3×3 shifted for energies, which are extrapolated from a Gaussian smearing of 0.2 eV. Each energy had a search for lower electronic states. rev-vdW-DF2's also tested for a magnet, and the other methods have spin only where it found one. Wavenumbers are with the slab held still, so by the reduced mass the stretch of a bond to one of its atoms is too low, by up to about half where that atom is much the lighter. Reactants and products are each at their lowest found, and apart, from runs that aren't among those timed here. Atoms count as bonded within 1.22 times the sum of their covalent radii plus 0.1 Å, and hollows of different stacking aren't told apart.", "search": "The learned potential PET-MAD began 18 scans and 40 guesses with the bonds half made, and refined the lowest, which it also tried at 24 other places. Another learned potential climbed from 32 copies of the lowest tops. DFT tried 3 of the lowest paths, and a lower one may exist. Moves between sites and conformers are taken to be faster than the step. One calculator jumped between all these structures, which is the likely cause of any warning on its trajectory's energy.", "known_errors": ["Against 15 barriers of small molecules on Ru, Rh, Ir and NiAl, derived from measurements (three are those of functionals that match molecular beams, one of them RPBE), the mean absolute error was 0.41 eV (46% of the mean size) in rev-vdW-DF2, 0.50 (55%) in r²SCAN+rVV10, 0.35 (39%) in optB88-vdW and 0.16 (18%) in RPBE. On average rev-vdW-DF2 put the 7 from the gas 0.56 eV (77%) too low, the 5 splittings on the surface 0.29 eV (31%) too low and the 3 recombinations 0.28 eV (22%) too high. In rev-vdW-DF2, 29 differences between them of over 0.2 eV (0.87 on average) were 58% off, and 86% had the right sign. So rev-vdW-DF2 missed our pass mark (0.2 eV and 25%, with differences under 50% off and 85% right in sign). RPBE met it. Trends between faces are barely tested. No measured case had a halogen, a precursor or a large ligand, or was on Mo or a silicide.", "In all 26 whole reactions that were checked against tabulated enthalpies (of metal halides, carbonyls and RuO₄), all four methods put the way from the gaseous precursor to the film too far uphill, by a mean 1.6 to 1.9 eV a molecule (47% to 57% of the mean size). Their spread doesn't show this error, and how it's shared among the steps is unknown.", "A random 162 steps were searched again on PET-MAD alone, about three times as hard and from another seed. In rev-vdW-DF2 its top was over 0.1 eV lower (about 14% of a typical barrier) in 24, and that much higher in 11. Only 10 of the lower ones were converged saddles that lead to the products, and those were at most 0.5 eV lower.", "As a test of the program alone, VASP made r²SCAN+rVV10 single points on the same structures for 1099 steps of smaller fragments without spin. Its barriers differed from our DFT code's by a mean 0.004 eV (0.6% of their mean size), and by at most 0.03."], "outcome": "The top is a saddle that was converged on DFT's forces, with a negative curvature along its mode. DFT relaxations from its two sides gave the structures before and after it. Those could stop at 0.05 eV/Å, so either may be a shelf and no true minimum.", "top_above_the_reactants_eV": {"rev-vdW-DF2": 1.71, "r²SCAN+rVV10": 1.82, "optB88-vdW": 1.74, "RPBE": 1.73, "range": "0.11 eV, 6% of their mean size (0.11 eV without RPBE)"}, "reaction_energy_eV": {"rev-vdW-DF2": 0.79, "r²SCAN+rVV10": 0.84, "optB88-vdW": 0.78, "RPBE": 1.02, "range": "0.24 eV, 28% of their mean size (0.06 eV without RPBE)", "signs": "agree"}, "rates": {"about": "By transition-state theory, at kT/h over the highest in free energy of the top and the two sides, with no tunnelling, diffusion or count of equivalent paths. Where two fragments meet, a constant is per site, and is to be multiplied by both coverages. The adsorbate's atoms vibrate harmonically on a rigid slab, with imaginary modes and those under 50 cm⁻¹ raised to that, which understates the entropy of what is loosely bound.", "°C": [200, 300, 400], "forward": {"rev-vdW-DF2_zero_point_change_to_the_top_eV": -0.22, "rev-vdW-DF2_prefactor_over_the_top_at_300_°C_per_s": "2.2e+13", "log10_rate_constant_per_s": {"rev-vdW-DF2": [-2.7, 0.2, 2.3], "r²SCAN+rVV10": [-3.8, -0.7, 1.5], "optB88-vdW": [-2.9, 0.0, 2.1], "RPBE": [-2.9, 0.0, 2.1], "range": [1.1, 0.9, 0.8], "range_without_RPBE": [1.1, 0.9, 0.8]}}, "backward": {"rev-vdW-DF2_zero_point_change_to_the_top_eV": -0.04, "rev-vdW-DF2_prefactor_over_the_top_at_300_°C_per_s": "7.2e+13", "log10_rate_constant_per_s": {"rev-vdW-DF2": [4.4, 6.1, 7.3], "r²SCAN+rVV10": [3.7, 5.6, 6.9], "optB88-vdW": [4.1, 5.8, 7.1], "RPBE": [6.7, 8.0, 8.9], "range": [3.0, 2.4, 2.0], "range_without_RPBE": [0.7, 0.5, 0.4]}}}, "in_rev-vdW-DF2": {"apart": {"Cu(dmap)*": "Cu to 5 Al and 1 Cu; O to 1 Al and 1 Cu", "Cu(CH3N(CH3)CH2C(CH3)O)*": "Cu to 5 Al and 1 Cu; C to 1 Al; O to 1 Al and 1 Cu", "H*": "H to 1 Al and 1 Cu"}, "along_the_path": {"before": {"eV_against_the_top_on_the_structures_mesh": -1.34, "parting_C6–H7_Å": 1.12, "bonded": "Cu to 5 Al and 1 Cu; O to 1 Al"}, "top": {"eV_against_the_top_on_the_structures_mesh": 0.0, "parting_C6–H7_Å": 2.39, "bonded": "Cu to 5 Al and 1 Cu; H to 1 Al and 1 Cu; O to 1 Al"}, "after": {"eV_against_the_top_on_the_structures_mesh": -0.05, "parting_C6–H7_Å": 3.12, "bonded": "Cu to 5 Al and 1 Cu; H to 1 Al and 1 Cu; O to 1 Al"}}, "at_the_top": {"bonds_to_the_slab_Å": {"Cu1–Al(s)": [2.44, 2.54, 2.56, 2.64, 2.8], "Cu1–Cu(s)": [2.55], "H7–Cu(s)": [1.69], "H7–Al(s)": [1.82], "O8–Al(s)": [1.88]}, "own_bonds_Å": {"C2–C6": 1.49, "C6–O8": 1.27, "C6–C9": 1.5, "Cu1–N12": 2.15, "C9–N12": 1.47, "N12–C13": 1.48, "N12–C17": 1.48}, "bader_charge_e": -1.64, "bader_charges_e": {"Cu1": -0.78, "C2": 0.01, "C6": 0.79, "O8": -1.32, "C9": 0.3, "N12": -0.93, "C13": 0.28, "C17": 0.29}, "work_function_eV": {"clean": 4.6, "with_it": 3.3}, "d_band_centre_of_the_bonded_atoms_when_clean_eV": -3.3, "largest_move_of_a_slab_atom_Å": 0.28, "wavenumbers_cm-1": "90i 50 58 82 96 98 120 142 152 194 196 217 231 250 285 319 350 372 452 472 529 580 816 838 849 927 963 989 999 1018 1084 1119 1147 1168 1192 1229 1252 1316 1340 1383 1388 1390 1411 1422 1427 1430 1445 1451 1474 2802 2886 2893 2899 2921 2973 2994 3008 3029 3034 3056", "structure_Å": "Cu1 0.00 0.00 0.46; C2 -0.99 -3.95 3.19; H3 -1.59 -3.91 4.12; H4 0.03 -4.28 3.47; H5 -1.44 -4.69 2.52; C6 -0.97 -2.61 2.55; H7 0.50 -3.13 0.75; O8 -1.88 -2.30 1.71; C9 0.01 -1.60 3.07; H10 1.03 -1.96 2.82; H11 -0.05 -1.62 4.19; N12 -0.13 -0.21 2.60; C13 -1.39 0.39 3.10; H14 -1.43 1.44 2.78; H15 -2.26 -0.13 2.69; H16 -1.41 0.35 4.21; C17 1.01 0.55 3.17; H18 0.92 1.60 2.87; H19 1.96 0.16 2.77; H20 1.01 0.48 4.27; Al(s) 0.39 0.11 -1.95; Al(s) -1.68 1.57 -0.61; Al(s) 1.36 -2.22 -0.57; Cu(s) 2.44 0.04 -0.28; Al(s) 1.17 2.22 -0.08; Al(s) -2.03 -1.62 -0.03; Cu(s) -0.49 -3.96 -0.34"}}, "run_times": ["a search for a fragment's poses with the learned potential PET-MAD (92 atoms): 651 s on 16 vCPUs (Intel Xeon).", "a search for a step's saddles with the learned potential PET-MAD (92 atoms): 1,216 s on 16 vCPUs (AMD EPYC).", "rev-vdW-DF2 search for a saddle and its ends in our DFT code, with the learned potential PET-MAD choosing the steps (92 atoms): 2,273 s on 16 vCPUs (AMD EPYC).", "rev-vdW-DF2 relaxation of a slab in our DFT code (72 atoms): 53 s on 16 vCPUs (Intel Xeon).", "rev-vdW-DF2 single point on a slab in our DFT code, with a search for lower electronic states, 3 runs (72 to 92 atoms): 18 to 506 s each on 16 vCPUs (AMD EPYC, Intel Xeon).", "r²SCAN+rVV10 single point on a slab in our DFT code, with a search for lower electronic states, 2 runs (72 to 92 atoms): 322 to 429 s each on 16 vCPUs (Intel Xeon).", "optB88-vdW single point on a slab in our DFT code, with a search for lower electronic states, 2 runs (72 to 92 atoms): 32 to 75 s each on 16 vCPUs (AMD EPYC, Intel Xeon).", "RPBE single point on a slab in our DFT code, with a search for lower electronic states, 2 runs (72 to 92 atoms): 27 to 78 s each on 16 vCPUs (AMD EPYC, Intel Xeon).", "searches for saddles and their ends with a learned potential, and not DFT (92 atoms): 34 s on one shared H100.", "rev-vdW-DF2 force constants of an adsorbate by finite differences in our DFT code, 4 runs (92 atoms): 461 to 736 s each on 16 vCPUs (AMD EPYC, Intel Xeon)."]}